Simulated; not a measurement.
{"step": "Si–H → bare Si + H on a nearby anion", "site": "a dangling bond on Si, backed by three C", "place": "0.7 Å into the 4H-SiC from interface 1, the Si face, (0001), of 4H-SiC under nitrided SiO₂", "stack": "nitrided SiO₂ on the polar faces of 4H-SiC", "series": ["H that leaves one passivated site, to end on a nearby anion (at H183, a dangling bond on Si, backed by three C) in a stack of nitrided SiO₂ on the polar faces of 4H-SiC, by the charge"], "model": "The clean cell has 283 atoms and is 11.1 × 11.1 Å in the plane. It repeats 15 Å of 4H-SiC and 12 Å of amorphous SiO₂, with no vacuum. In the plane the 4H-SiC has r²SCAN's lattice constant (a = 3.078 Å). The film is one small, fully bonded network of about 2.3 g/cm³, which stands in for the glass. It has five N atoms near interface 1, but its band edges and permittivity are taken as the pure oxide's. Interface 1 has six Si–O and five Si–N bonds to the film, with one C adatom on three Si. Interface 2 has three C–Si and three C–O bonds to the film, with eight threefold N atoms in place of C. The cell is one of 48 networks that were annealed by switching bonds under a model of springs, with three H atoms on chosen sorts of site. The learned potential PET-MAD relaxed the lowest, and r²SCAN chose among eight for a low energy, a clean gap, a small field in the channel and a usual density. The cell was aged until 47 anneals and pushes with PET-MAD proposed nothing that r²SCAN put 0.01 eV lower. r²SCAN then relaxed its atoms and its period. A real interface has many local structures, and this is only one.", "method": "Plane-wave PAW DFT in our DFT code, with waves that fade out about a cutoff of 510 eV and end at 561, the one k-point (¼, ¼, ¼) and 0.01 eV of Gaussian smearing. A model of springs sketched routes for this step, with its possible partners and the sides from which they meet. A learned potential followed those, and proposed 4 routes. The meta-GGA r²SCAN took a single point at each one's top, and relaxed the ends of each, with all atoms free in a fixed lattice. It ran a climbing-image nudged elastic band of five inner images on 1 of them. The screened hybrid HSE06 then relaxed that route's ends and band again. The values in the double range-separated hybrid HISS are single points on HSE06's structures. The values in the GGA RPBE are single points on r²SCAN's structures. The periodic images of each stage's fitted dipole are removed by this study's own model of layered dielectrics. Every functional's start, top and end were solved with a search for lower electronic states. This is one step at one site of one model, and another mechanism can be lower. The energies have no vibrations, tunnelling or temperature.", "known_errors": "Against 10 measured activation energies of H₂'s reaction with dangling bonds and of the H's loss, with zero-point terms, HSE06 was 0.35 eV off on average (16% of their size). That missed our marks, but beat predicting no change between like cases. The others' mean misses were: HISS 0.36 eV (17%), r²SCAN 0.39 eV (18%). At the Si and Ge of a channel, its barriers counted from H₂ in the gas were on average 0.33 eV too low (21%), and its energies to free an H atom 0.48 eV too high (18%). Some of the measured barriers count from H₂ dissolved in the oxide, which could move that first error by 0.1 eV (6%) either way. Those are all in Si, SiGe, SiC or SiO₂, and no other material's, passivant's or step's energy was checked. In 162 cases drawn at random, a wider search from another seed found a top over 0.1 eV lower in r²SCAN for 11, by up to 1.05 eV (65% of its barrier). In 124 cases, VASP's r²SCAN barrier on the same structures differed by 0.01 eV on average (0.9%).", "conventions": "The reaction energy is the end's less the start's. Each is this route's own local minimum, with the reactants or the products side by side, and their lowest form can lie well under it. Atoms keep their numbers in the clean stack, but for added ones and the site's own H, which follow those, and z runs across the layers. Each near atom is given in one periodic image, so a bond may cross the cell's edge. An IAO charge is an atom's charge in our DFT code's intrinsic atomic orbitals.", "bonds_in_HSE06": {"broken": ["Si177–H284"], "formed": ["O232–H284"]}, "barrier_eV": {"HSE06": 3.7, "HISS": 3.93, "r²SCAN": 3.78, "RPBE": 3.58}, "reverse_barrier_eV": {"HSE06": 0.21, "HISS": 0.21, "r²SCAN": 0.2, "RPBE": 0.22}, "reaction_energy_eV": {"HSE06": 3.49, "HISS": 3.72, "r²SCAN": 3.58, "RPBE": 3.36}, "agreement_of_the_functionals": {"spread_of_the_barrier": "0.35 eV, or 9% of HSE06's barrier", "all_give_the_reaction_energy_one_sign": true}, "paths": {"HSE06": {"distance_along_it_angstrom": [0.0, 0.59, 1.28, 1.95, 2.64, 3.14, 3.64], "uncorrected_energy_eV": [0.0, 0.23, 1.45, 3.52, 3.71, 3.61, 3.5], "lengths_angstrom": {"Si177–H284": [1.48, 1.49, 1.61, 2.15, 2.81, 3.29, 3.69], "O232–H284": [3.07, 2.61, 1.9, 1.14, 0.99, 0.99, 1.01]}}, "r²SCAN": {"distance_along_it_angstrom": [0.0, 0.68, 1.29, 1.98, 2.62, 3.17, 3.62], "uncorrected_energy_eV": [0.0, 0.33, 1.49, 3.6, 3.79, 3.67, 3.59], "lengths_angstrom": {"Si177–H284": [1.48, 1.49, 1.63, 2.2, 2.83, 3.36, 3.7], "O232–H284": [3.06, 2.54, 1.91, 1.14, 0.99, 1.0, 1.02]}}}, "hydrogen's_vibrations_in_r²SCAN": {"moving_atoms_with_all_others_held": ["H284"], "harmonic_modes_per_cm": {"start": [774, 806, 2190], "top": ["266i", 1273, 3180], "end": [687, 1356, 2668]}, "zero_point_energy_to_add_eV": {"barrier": {"H": 0.042, "D": 0.03}, "reverse_barrier": {"H": -0.016, "D": -0.011}, "reaction_energy": {"H": 0.058, "D": 0.041}}}, "rates": {"about": "Estimates as (kT/h) exp(−barrier/kT), with any zero-point term above, and with no entropy or tunnelling. They are for atoms that already lie as at that end, so the supply of a reactant isn't in them. A barrier under 0.15 eV has none, nor has a path with no top between its ends, or an end that is held or that lies over a dip. The isotope ratio is from the harmonic partition functions of the modes above. An error of 0.1 eV is a factor of 18 at 125 °C, and of 6 at 400 °C.", "forward at 125 °C": {"log10_per_second": {"HSE06": -34.4, "HISS": -37.4, "r²SCAN": -35.5, "RPBE": -32.9}, "spread_in_decades": 4.5, "rate_over_that_with_D_for_every_moving_H": 0.8}, "forward at 400 °C": {"log10_per_second": {"HSE06": -14.9, "HISS": -16.6, "r²SCAN": -15.5, "RPBE": -14.0}, "spread_in_decades": 2.6, "rate_over_that_with_D_for_every_moving_H": 1.0}, "reverse at 125 °C": {"log10_per_second": {"HSE06": 10.5, "HISS": 10.5, "r²SCAN": 10.6, "RPBE": 10.3}, "spread_in_decades": 0.3, "rate_over_that_with_D_for_every_moving_H": 1.3}, "reverse at 400 °C": {"log10_per_second": {"HSE06": 11.7, "HISS": 11.7, "r²SCAN": 11.8, "RPBE": 11.6}, "spread_in_decades": 0.2, "rate_over_that_with_D_for_every_moving_H": 1.3}}, "electrons_in_HSE06": {"gap of 4H-SiC, eV": 3.13, "start": {"iao_charges": {"H284": -0.11, "Si177": 0.9, "O232": -0.89}}, "top": {"iao_charges": {"H284": 0.4, "Si177": 0.24, "O232": -0.71}, "localised orbitals over the valence edge of 4H-SiC": [{"eV": 1.65, "spin": "both", "filling": 1.0, "largest_shares": {"Si177": 0.5}}]}, "end": {"iao_charges": {"H284": 0.4, "Si177": 0.24, "O232": -0.73}, "localised orbitals over the valence edge of 4H-SiC": [{"eV": 1.8, "spin": "both", "filling": 1.0, "largest_shares": {"Si177": 0.55}}]}}, "ends_in_HSE06": {"start": [{"atom": "H284", "bonds_angstrom": {"Si177": 1.48}}, {"atom": "Si177", "bonds_angstrom": {"H284": 1.48, "C163": 1.894, "C161": 1.897, "C164": 1.9}, "bond_angles_degrees": [107.4, 108.7, 109.3, 110.0, 110.1, 111.3]}, {"atom": "O232", "bonds_angstrom": {"Si210": 1.617, "Si176": 1.643}, "bond_angles_degrees": [134.3]}], "end": [{"atom": "H284", "bonds_angstrom": {"O232": 1.011}}, {"atom": "Si177", "bonds_angstrom": {"C161": 1.997, "C163": 2.017, "C164": 2.02}, "bond_angles_degrees": [99.9, 102.5, 103.1]}, {"atom": "O232", "bonds_angstrom": {"H284": 1.011, "Si210": 1.718, "Si176": 1.792}, "bond_angles_degrees": [105.4, 120.8, 129.3]}]}, "near_atoms_in_HSE06_angstrom": {"start": {"H284": [-0.33, 2.28, -0.43], "O232": [0.92, -0.53, -0.34], "O261": [-0.91, -0.8, 1.83], "Si210": [1.95, 0.34, 0.55], "Si176": [0.62, -0.65, -1.95], "O226": [1.19, 0.79, 1.87], "O241": [-2.49, -0.31, -0.18], "Si204": [-2.03, -1.49, 0.86], "Si193": [-0.16, 0.36, 2.65], "Si177": [-0.34, 2.28, -1.91], "C158": [-1.14, -1.15, -2.48], "C163": [0.96, 1.08, -2.58], "N186": [2.47, 1.8, -0.21], "N187": [-1.67, -2.88, -0.12], "O282": [3.32, -0.54, 0.82], "Si179": [2.64, 1.6, -1.92], "C160": [1.86, -1.93, -2.52], "C161": [-2.07, 1.74, -2.46], "Si148": [0.95, 1.06, -4.44], "C164": [0.07, 4.03, -2.54], "Si174": [-3.36, 3.0, -1.95], "O251": [1.5, 4.76, -0.3], "Si146": [-2.06, 1.77, -4.38], "Si180": [1.76, 4.57, -1.93], "Si169": [-1.21, 5.27, -1.93], "Si149": [0.08, 4.02, -4.42]}, "top, those over 0.1 Å from the start": {"H284": [0.0, 0.0, 0.0], "O232": [0.83, -0.45, -0.29], "Si210": [2.02, 0.44, 0.61], "Si176": [0.62, -0.63, -2.07], "Si177": [-0.36, 2.24, -1.65]}, "end, those over 0.1 Å from the start": {"H284": [0.2, -0.76, 0.4], "O261": [-0.79, -0.79, 1.62], "Si210": [2.04, 0.44, 0.59], "Si177": [-0.36, 2.27, -1.63]}}, "other_routes_in_r²SCAN": ["Its end relaxed to the start's bonds, or most of the way.", "Its end relaxed to the start's bonds, or most of the way.", "Its end relaxed to the start's bonds, or most of the way."], "run_times": ["r²SCAN relaxation in our DFT code (283 atoms): 42 s on 16 vCPUs (AMD EPYC).", "r²SCAN single point with a search for lower states in our DFT code, 4 runs (283 atoms): 96 to 243 s each on 16 vCPUs (AMD EPYC, Intel Xeon).", "sketches of the reaction's routes from a model of springs: 5 s on 2 vCPUs (AMD EPYC).", "searches for saddles and their ends with a learned potential, and not DFT (283 atoms): 21 s on one shared H100.", "r²SCAN single point in our DFT code, 4 runs (283 atoms): 71 to 97 s each on 16 vCPUs (AMD EPYC 9755, Intel Xeon Platinum 8488C).", "r²SCAN relaxation of a reaction's end in our DFT code, 8 runs (283 atoms): 67 to 615 s each on 16 vCPUs (AMD EPYC, Intel Xeon).", "r²SCAN elastic band in our DFT code (283 atoms): 1,194 s on 16 vCPUs (AMD EPYC 9755).", "HSE06 relaxation in our DFT code (283 atoms): 272 s on 16 vCPUs (AMD EPYC).", "HSE06 single point with a search for lower states in our DFT code, 4 runs (283 atoms): 31 to 34 s each on one H100.", "HSE06 relaxation of a reaction's end in our DFT code, 2 runs (283 atoms): 436 to 445 s each on 16 vCPUs (AMD EPYC 9755, Intel Xeon Platinum 8488C).", "HSE06 elastic band in our DFT code (283 atoms): 3,344 s on 32 vCPUs (AMD EPYC 9755).", "HISS single point with a search for lower states in our DFT code, 3 runs (283 atoms): 46 to 49 s each on one H100.", "HISS single point with a search for lower states in our DFT code (283 atoms): 56 s on one H200.", "RPBE single point with a search for lower states in our DFT code, 4 runs (283 atoms): 109 to 173 s each on 16 vCPUs (AMD EPYC, AMD EPYC 9755, Intel Xeon).", "r²SCAN displacements of hydrogen in our DFT code, 3 runs (283 atoms): 146 to 215 s each on 16 vCPUs (AMD EPYC, Intel Xeon)."]}